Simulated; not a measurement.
{"formula": "MoN", "space_group": "P6_3/mmc", "property": "plasma frequency and Fermi velocity", "method": {"name": "r²SCAN", "program": "The DFT code and BoltzTraP2 26.3.1", "known_error": "In our tests on 28 metals, its plasma frequencies missed the measured ones by 13% in the median and were mostly too high, most of all in the magnets Fe and FeSn, at 1.7 and 2.6 times the measured."}, "notes": ["BoltzTraP2 interpolated the bands from 392 irreducible k-points. The sums over the Fermi surface are at 300 K, without spin–orbit coupling. The plasma frequency is Drude's, unscreened. All electrons are taken to have one mean free path λ, which isn't calculated. Correlations that make electrons heavier are left out.", "The remaining notes are on the crystal's structure and ground state.", "A measured crystal that otherwise matches it is reported with a distortion to a lower symmetry, which the calculated one lacks."], "caution": "The crystal's structure or ground state is in some doubt; see the notes after the results.", "structure": {"cell": {"a": 2.847, "c": 5.673}, "sites": [["Mo", "2a", 0, 0, 0], ["N", "2c", "1/3", "2/3", 0.25]], "relaxed_in": "r²SCAN", "starting_structure": "a calculated one from the Materials Project"}, "values": {"plasma_frequency_eV": 8.29, "rms_fermi_velocity_1e5_m_per_s": 7.66, "resistivity_times_mean_free_path_1e-16_ohm_m2": 5.68, "lowest_plasma_frequency_eV": 6.84, "highest_plasma_frequency_eV": 8.93, "resistivity_times_mean_free_path_along_best_axis_1e-16_ohm_m2": 4.89, "resistivity_times_mean_free_path_along_worst_axis_1e-16_ohm_m2": 8.38}, "ground_state": {"method": "r²SCAN", "program": "dft", "energy_above_hull_meV_per_atom": 60, "magnetic_order": "none"}, "notes_on_the_results": {"notes": ["The plasma frequency is 8.93 eV in the ab plane and 6.84 along c, with a root mean square of 8.29.", "The resistivity times λ is 4.89 × 10⁻¹⁶ Ω m² in the ab plane and 8.38 along c, with a harmonic mean of 5.68.", "The remaining notes are on the crystal's structure and ground state.", "Another structure of this formula, a measured one (COD 1532798) in space group P6_3mc, lies 27 meV per atom below the crystal."]}, "run_times": {"this_property": ["r²SCAN single point with band energies, 3 runs (4 atoms, 1,372 k-points): from 4 s (bands at 150 k-points) to 12 s (bands at 320 k-points) on 4 vCPUs (Intel Xeon), summing to 22 s.", "BoltzTraP2, band interpolation and Boltzmann transport, 2 runs (4 atoms, 4 bands): 12 s (392 irreducible k-points) and 15 s (150 irreducible k-points) on 4 vCPUs (AMD EPYC).", "Together these used 3.3 vCPU-minutes."]}}